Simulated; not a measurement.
{"formula": "BaLa2ZnO5", "space_group": "I4/mcm", "property": "point defect", "of": {"defect": "Eu on La's site"}, "method": {"name": "r²SCAN supercell at one k-point, searched from several starting structures in PBEsol, corrected for its size, and set against HSE06's band edges", "program": "VASP 6.6.1, with our DFT code for the band edges and the permittivity, and pydefect 0.10.1 for the correction", "known_error": "Levels of a 4f shell weren't checked against measurement, but in r²SCAN Eu's lay 1.1 and 2.9 eV nearer the valence band, in two crystals, than an empirical model of spectra puts them; formation energies were 0.5 eV off for Schottky and Frenkel pairs, nearly all in halides, and a like calculation of neutral oxygen vacancies was 0.8 eV off."}, "notes": ["Charges from +2 to −2 were calculated, in a supercell of 72 atoms whose images lie 9.8 Å apart. There, at one mean-value k-point, away from Γ, VASP relaxed 17 defect structures with PBEsol, and then, with r²SCAN, the best at each charge that the defect held. A relaxation stops, often at its first step in the second functional, once it is predicted to gain under 4 meV more in the first or 8 meV in the second, and that gain is counted. One that runs out of steps may have up to 50 meV left. The size correction (after Kumagai and Oba) uses a static permittivity of 25 to 34 by axis.", "The remaining notes are on the crystal's structure and ground state.", "The gap in r²SCAN is typically 20 to 30% too narrow, by our tests."], "caution": "Some of these results are doubtful; see the notes after them.", "values": {"host_band_gap_eV": 4.65, "stable_charges": [0, -1], "transition_levels": [{"charges": "0/-1", "above_valence_band_eV": 2.73, "below_conduction_band_eV": 1.93}], "formation_energy_with_fermi_level_at_valence_band_top_eV": {"+1": 0.22, "0": 0.12, "-1": 2.85}, "formation_energy_with_fermi_level_in_mid_gap_eV": 0.12, "growth_for_these_energies": {"favours_the_defect": "most", "chemical_potentials_from_elements_at_0_K_eV": {"Eu": -4.12, "La": -5.55}, "in_equilibrium_with": ["solid ZnO from the Materials Project", "solid LaEu₇O₁₂ (structure by analogy)", "solid Ba₅Eu₈Zn₄O₂₁ from the Materials Project"]}, "unpaired_electrons": {"0": 6, "-1": 7}, "capture_of_a_carrier": {"charge_before": -1, "captures": "hole", "zero_phonon_line_eV": 2.73, "relaxation_energy_eV": 0.78, "mean_phonon_energy_meV": 47, "huang_rhys_factor": 16.4, "classical_barrier_to_nonradiative_capture_eV": 1.22, "emission_peak_if_radiative_eV": 1.95, "emission_width_at_300_K_eV": 0.53}}, "structure": {"cell": {"a": 6.905, "c": 11.588}, "sites": [["Ba", "4a", 0, 0, 0.25], ["La", "8h", 0.1747, 0.6747, 0], ["Zn", "4b", 0, 0.5, 0.25], ["O", "4c", 0, 0, 0], ["O", "16l", 0.1452, 0.6452, 0.3661]], "relaxed_in": "r²SCAN", "starting_structure": "a measured one from the Crystallography Open Database"}, "ground_state": {"method": "r²SCAN", "program": "our DFT code", "energy_above_hull_meV_per_atom": 0, "magnetic_order": "none"}, "notes_on_the_results": {"notes": ["Aligned by the mean electrostatic potential, HSE06's valence-band top lies 0.75 eV below r²SCAN's, and its conduction-band bottom 0.29 eV above r²SCAN's, whose gap is 3.61 eV with the supercell's settings. Unless it is said below, a deep level stays put while those edges move, so its depth changes by that edge's shift.", "No positive state was found to be stable in the gap (though the crossing (+1/0) lies only 0.10 eV inside the valence band).", "At a charge of 0, with six unpaired electrons and 96% of the atoms' spin on one Eu, it has 8 O at 2.27 to 2.73 Å, where La had 8 O at 2.35 to 2.71 Å. At a charge of −1, with seven unpaired electrons and 97% of the atoms' spin on one Eu, it has 8 O at 2.39 to 2.75 Å, where La had 8 O at 2.35 to 2.71 Å.", "At a charge of −1 the defect can capture a hole from the valence-band top, which frees 2.73 eV. The atoms then move, by 2.0 amu^½ Å in mass-weighted distance, and give 0.78 eV to phonons, so the emission peaks at 1.95 eV. Of that relaxation, 0.34 eV is the correction for the cell's size, mostly for the ions' polarisation beyond it. The motion and its forces are only those within the cell. By the forces that set off that motion, the phonons' mean energy is 47 meV, and so the Huang–Rhys factor is 16. That makes the band 0.45 eV wide at half its height in the cold, and 0.53 eV at 300 K. The two states' parabolas cross 1.2 eV up, which is the classical barrier to capture without light. Any error in HSE06's gap passes into these energies. Stiff modes rule the phonons' mean energy, so the Huang–Rhys factor is a lower bound. This isn't the light of a transition within Eu's own d or f shells, which wasn't calculated. The hole is taken from its band's edge, though by this method it first traps itself in this crystal, by 0.33 eV, which would lower the zero-phonon line by as much. In our tests in GaN, this method's emission peaks were 0.15 to 0.9 eV too low.", "Where Eu has a partly filled d or f shell, its levels are less sure, since r²SCAN misplaces such a shell. Spin–orbit coupling is left out, though it is strong in the f shell of Eu. Much of the conduction-band bottom lies on La, whose 4f levels r²SCAN misplaces, so the defect's levels are less sure than usual.", "These further numbers aren't settled. A state at a charge of +2 isn't counted, since some of the charge is in a band. If it is counted, then by r²SCAN's own states, at +2, +1, 0 and −1, (+2/0) lies 0.21 eV above the valence-band top. A carrier in a wide orbital is counted from its band edge there, and moves with it from r²SCAN to HSE06. The energy of so spread a hole depends on the cell. At its one k-point, the perfect crystal's highest filled level lies 0.13 eV below the valence-band top.", "O₂ is taken as no richer than at 1000 K and 1 bar, and all else is at 0 K. With the Fermi level less than 1.80 eV below the conduction-band bottom its energy is below zero, so it would form until it had pushed the Fermi level back.", "At a charge of +1, where it isn't stable, the last carriers may be the band's own, which only so small a cell holds near the defect. Each charge's spin was set by Hund's rule. An electron that might trap itself beside it wasn't sought. Only the nearest neighbours are listed, so longer bonds may be left out. HSE06 often makes so wide a gap too narrow, by a few tenths of an eV or, in the widest, by over 2 eV, so levels may lie further from one edge or both than is given, and one just inside the true gap may be missed. The edges' error also passes into the formation energies of charged states, and of those with a shallow or localised carrier."]}, "run_times": {"this_property": ["Our DFT code, r²SCAN single point (18 atoms, 32 k-points): 10 s on 4 vCPUs (AMD EPYC).", "Our DFT code, HSE06 single point with band energies (18 atoms, 16 k-points, bands at 1 k-point): 37 s on 16 vCPUs (AMD EPYC).", "Our DFT code, r²SCAN single point with band energies (18 atoms, 75 k-points, bands at 4 k-points): 11 s on 4 vCPUs (AMD EPYC).", "Our DFT code, r²SCAN DFPT Γ-point phonons, permittivity and Born charges with their ground state (18 atoms, 32 k-points, further k-points of its own for the field's response): 23 s on 16 vCPUs (AMD EPYC).", "pydefect, finite-size charge corrections, 18 runs: 2 to 4 s each on 4 vCPUs, summing to 50 s.", "Its runs, timed or not, include those on the perfect crystal, and any on an element, but not those behind its hull of competing phases."]}}